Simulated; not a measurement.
{"formula": "Rb2NaHfOF5", "space_group": "I4mm", "property": "refractive index and optical absorption", "method": {"name": "r²SCAN by independent particles, moved to HSE06's gap, without excitons, local fields, phonons or spin–orbit coupling", "program": "dft", "known_error": "In our tests on 54 crystals with direct gaps over 1.2 eV, it missed the refractive index measured below the gap by 3% on average, while Abbe numbers were about a quarter too high, and absorption near the edge was often only half the measured."}, "notes": ["The onsets share the error of HSE06's gap. In our tests on 19 crystals other than halides to which it gave over 6 eV, HSE06 missed the measured gap, mostly an edge of absorption, by 0.65 eV on average, and was usually too narrow.", "The remaining notes are on the crystal's structure and ground state.", "The gap of a halide in r²SCAN is typically 25 to 35% too narrow, by our tests."], "values": {"refractive_index_at_long_wavelengths": 1.52, "electronic_permittivity": 2.32, "refractive_index_at_589_nm": 1.54, "refractive_index_at_589_nm_by_polarisation": {"across c": 1.51, "along c": 1.59}, "birefringence_at_long_wavelengths": 0.072, "birefringence_at_589_nm": 0.077, "abbe_number": 72, "onset_of_direct_absorption_at_1_per_μm_eV": 6.94, "onset_above_band_gap_eV": 0.32, "onset_of_direct_absorption_at_10_per_μm_eV": 7.97, "direct_absorption_at_589_nm_per_μm": 0, "efficiency_of_an_ideal_solar_cell_0.5_μm_thick_by_direct_absorption_percent": 0.0}, "structure": {"cell": {"a": 6.106, "c": 8.764}, "sites": [["Rb", "4b", 0, 0.5, 0], ["Na", "2a", 0, 0, 0.238], ["Hf", "2a", 0, 0, 0.7627], ["O", "2a", 0, 0, 0.975], ["F", "2a", 0, 0, 0.5114], ["F", "8c", 0.2356, 0.2356, 0.7387]], "relaxed_in": "r²SCAN", "starting_structure": "a calculated one from the Alexandria database"}, "ground_state": {"method": "r²SCAN", "program": "dft", "energy_above_hull_meV_per_atom": 17, "magnetic_order": "none"}, "notes_on_the_results": {"notes": ["Every transition is moved up by 0.94 eV, which makes the least direct gap 6.62 eV, as in HSE06. That is also its band gap.", "The transition across r²SCAN's least direct gap, at Γ, is weak: its Kane energy 2|p|²/m is 0.73 eV, as a mean over polarisations (1.1 across c and 0.00 along c). That is summed over the 2 transitions within about 0.03 eV of the lowest. The first transition at that point whose mean Kane energy is 1 eV or more lies 1.34 eV higher.", "Direct absorption that is under 1 per μm, but can still matter in a thick piece, begins at the least direct gap of 6.62 eV.", "Some polarisation reaches 1 per μm at 6.73 eV, and at 7.07 eV all of them do, a spread of 0.33 eV. By axis, it is first reached at 6.73 eV across c and 7.07 eV along c.", "Up to 14 eV, the mean ε₂, smoothed by 0.1 eV, has peaks of 3.1 at 8.3 eV, 3.2 at 10.3 eV, 2.0 at 11.3 eV and 2.1 at 13.3 eV."]}, "run_times": {"this_property": ["HSE06 single point with band energies (10 atoms, 3×3×3 k-mesh, bands at 4 k-points): 9 s on 16 vCPUs (Intel Xeon).", "r²SCAN single point with independent-particle optics (10 atoms, 5×5×5 k-mesh, 89 bands, k·p interpolation between the k-points): 38 s on 4 vCPUs (Intel Xeon).", "r²SCAN single point with independent-particle optics (10 atoms, 5×5×5 k-mesh, 1 k-point for the optics, 28 empty bands): 13 s on 4 vCPUs (Intel Xeon).", "Together these used 5.8 vCPU-minutes."]}}